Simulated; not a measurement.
{"formula": "Ag3AuSe2", "space_group": "I4_132", "property": "point defect", "of": {"defect": "F on Se's site"}, "method": {"name": "HSE06 supercell at one k-point, with the atoms held where r²SCAN left them after a search in PBEsol, and corrected for its size", "program": "VASP 6.6.1, with our DFT code for the band gap and the permittivities, and pydefect 0.10.1 for the correction"}, "notes": ["Charges from +1 to −1 were calculated, in a supercell of 48 atoms whose images lie 10.0 Å apart. There, at one mean-value k-point, away from Γ, VASP relaxed twelve defect structures with PBEsol, and then, with r²SCAN, the best at each charge that the defect held. A relaxation stops, often at its first step in the second functional, once it is predicted to gain under 4 meV more in the first or 8 meV in the second, and that gain is counted. One that runs out of steps may have up to 50 meV left. The size correction (after Kumagai and Oba) uses a static permittivity of 21, from our DFT code's perturbation theory with r²SCAN. That functional gives this crystal a direct gap of only 0.43 eV, so the permittivity is a rough one, from a coarse k-mesh that avoids the points of high symmetry.", "Only the nearest neighbours are listed, so longer bonds may be left out.", "A shallow level's depth isn't the hybrid's own, since the model takes its mass and permittivity from the study in r²SCAN.", "The remaining notes are on the crystal's structure and ground state.", "r²SCAN puts Cu's and Ag's filled d levels too high, so such a compound's gap is typically 0.6 to 1.1 eV too narrow, and can close."], "caution": "The crystal's structure or ground state is in some doubt; see the notes after the results.", "structure": {"cell": {"a": 10.036}, "sites": [["Ag", "24f", 0.3708, 0, 0.25], ["Au", "8a", 0.125, 0.125, 0.125], ["Se", "16e", 0.2675, 0.2675, 0.2675]], "relaxed_in": "r²SCAN", "starting_structure": "a measured one from the Crystallography Open Database"}, "values": {"host_band_gap_eV": 0.89, "stable_charges": [1, 0], "transition_levels": [{"charges": "+1/0", "above_valence_band_eV": 0.89, "below_conduction_band_eV": 0.0, "kind": "shallow donor"}]}, "ground_state": {"method": "r²SCAN", "program": "our DFT code", "energy_above_hull_meV_per_atom": 0, "magnetic_order": "none"}, "notes_on_the_results": {"notes": ["VASP then ran HSE06 on three of the defect's structures and on the perfect cell, with the atoms held. Those are the states that were stable in r²SCAN or might become so, and the hybrid hasn't tested any other charge. The valence-band top is the perfect cell's highest level, moved by r²SCAN's step from its k-point to the true top, and the gap of 0.9 eV is HSE06's by our DFT code. These values leave out spin–orbit coupling, which widens the ground state's gap by 0.02 eV.", "As the Fermi level rises through the gap, the defect's charge goes from +1 to 0. (+1/0) is shallow: no deeper state of its electron was found, and a hydrogen-like model with a calculated band mass of 0.2 free-electron masses binds it by under 0.01 eV. No negative state was found to be stable in the gap (though the crossing (+1/−1) lies only 0.06 eV inside the conduction band).", "Counting from the valence-band top, the study from r²SCAN's energies, in the same gap, has (+1/−1) at 0.76 eV.", "At a charge of +1, it has 1 Au at 2.14 Å and 6 Ag at 2.70 to 2.94 Å, where Se had 1 Au at 2.48 Å and 6 Ag at 2.76 to 2.88 Å, and lies 0.5 Å off the site.", "The remaining notes are on the crystal's structure and ground state.", "The ground state's band edges weren't searched for again with spin–orbit coupling, so its gap with that may be too wide."], "on_the_method": {"known_error": "Twenty donors' levels were 0.13 eV from measured ones on average, but the eight deeper than 0.1 eV were 0.3 off and the worst 1.2."}}, "run_times": {"this_property": ["Our DFT code, HSE06 single point, 2 runs (24 atoms, 3×3×3 k-mesh): 1.7 min each on 16 vCPUs (AMD EPYC).", "Our DFT code, r²SCAN single point with band energies (24 atoms, 32 k-points, bands at 4 k-points): 22 s on 4 vCPUs (AMD EPYC).", "Our DFT code, r²SCAN DFPT permittivity and Born charges with their ground state (24 atoms, 3×3×3 k-mesh): 12 min on 16 vCPUs (AMD EPYC).", "Our DFT code, r²SCAN DFPT Γ-point phonons with their ground state (24 atoms, 3×3×3 k-mesh): 35 min on 16 vCPUs (AMD EPYC).", "pydefect, finite-size charge corrections, 13 runs: 2 to 3 s each on 4 vCPUs (AMD EPYC), summing to 34 s.", "Its runs, timed or not, include those on the perfect crystal, and the semilocal search for the defect's structures."]}}